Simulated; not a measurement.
{"formula": "C9H14Br2N4", "space_group": "P2_1/m", "property": "orbital make-up of the electronic states", "method": {"name": "r²SCAN+rVV10, with Löwdin's projections of the states", "program": "our DFT code", "known_error": "In our tests on 61 crystals, our DFT code and VASP agreed within 0.05 eV on a centre and 1 point on a share nine times in ten, but another choice of orbitals often changes a share by 10 to 60% of itself, and typically moves a centre by 0.1 eV, or by 0.3 for an early metal's d and 0.7 for a metal's p."}, "notes": ["Our DFT code projects the states on free atoms' orbitals, made orthogonal by Löwdin's method, and our own script averages over energy, so counts and shares are approximate.", "A shell's centre is the mean energy of the middle 80% of its filled states, over all its element's atoms, and its marks are the means around their 10% and 90% points. Its count includes its share of the bonds, so a formally empty shell has one too.", "Energies are from the valence-band top, and states are counted down to −12 eV. A shell may have gaps between its marks, so its centre is a mean and needn't be a level. Weight in a distant band can pull a mark far out, and the centre too.", "The shares of the highest filled and the lowest empty state are means over any states that are degenerate with them. Those within 0.3 eV can differ, since a flatter band nearby can outweigh that state.", "The rest of the states lies in shells that aren't named, such as most elements' outer s, or in no orbital, as between the atoms.", "These states are calculated without spin–orbit coupling, which would split Br 4p.", "The remaining notes are on the crystal's structure and ground state.", "In a crystal of molecules, the gap in r²SCAN+rVV10 was typically 35 to 45% narrower than by G₀W₀ in our tests."], "caution": "Some of these results are doubtful; see the notes after them.", "values": {"filled_shells": {"C 2p": {"electrons_per_atom": 2.8, "centre_eV": -5.95, "lower_mark_eV": -10.1, "upper_mark_eV": -1.7}, "H 1s": {"electrons_per_atom": 0.7, "centre_eV": -6.49, "lower_mark_eV": -10.2, "upper_mark_eV": -4.1}, "N 2p": {"electrons_per_atom": 3.0, "centre_eV": -6.6, "lower_mark_eV": -11.2, "upper_mark_eV": -2.6}, "Br 4p": {"electrons_per_atom": 5.7, "centre_eV": -0.38, "lower_mark_eV": -0.7, "upper_mark_eV": -0.2}}, "shares_within_0.3_eV_of_the_valence_band_top_percent": {"Br 4p": 91, "C 2p": 6, "N 2p": 1, "the rest": 2}, "shares_within_0.3_eV_of_the_conduction_band_bottom_percent": {"C 2p": 56, "N 2p": 29, "H 1s": 5, "Br 4p": 2, "the rest": 8}, "shares_of_the_highest_filled_state_percent": {"Br 4p": 97, "C 2p": 2, "the rest": 1}, "shares_of_the_lowest_empty_state_percent": {"C 2p": 57, "N 2p": 29, "H 1s": 4, "Br 4p": 1, "the rest": 9}}, "structure": {"cell": {"a": 4.583, "b": 11.171, "c": 11.652, "beta": 94.57}, "sites": [["C", "2e", 0.1581, 0.25, 0.1645], ["C", "4f", 0.335, 0.504, 0.8333], ["C", "4f", 0.3307, 0.0847, 0.6351], ["C", "4f", 0.3644, 0.083, 0.2846], ["C", "4f", 0.4759, 0.5965, 0.8897], ["H", "2e", -0.0124, 0.25, 0.2247], ["H", "2e", 0.0663, 0.25, 0.0748], ["H", "4f", 0.1761, 0.0603, 0.8592], ["H", "4f", 0.1803, 0.1468, 0.6714], ["H", "4f", 0.2144, 0.0326, 0.5667], ["H", "4f", 0.2471, 0.1042, 0.3589], ["H", "4f", 0.4563, 0.6334, 0.9746], ["H", "4f", 0.4885, 0.6337, 0.3983], ["N", "4f", 0.3356, 0.1435, 0.1851], ["N", "4f", 0.4392, 0.0027, 0.726], ["Br", "2e", 0.8393, 0.25, 0.8646], ["Br", "2e", 0.8461, 0.25, 0.4376]], "relaxed_in": "r²SCAN+rVV10", "starting_structure": "a measured one from the Crystallography Open Database"}, "ground_state": {"method": "r²SCAN+rVV10", "program": "our DFT code", "energy_above_hull_meV_per_atom": 217, "magnetic_order": "none"}, "notes_on_the_results": {"notes": ["What a shell has below the lowest energy that is counted, as in the 2s bands of N, O and F, is left out, so its count can be short. That limit may run through a band here, so the marks and centres of C 2p, H 1s and N 2p may depend on it.", "The remaining notes are on the crystal's structure and ground state.", "Its volume ends 7% smaller than in the measured structure from which it began. The calculation leaves out thermal and zero-point expansion."]}, "run_times": {"this_property": ["Our DFT code, r²SCAN+rVV10 single point with density of states (58 atoms, 54 k-points, 300-point k-mesh for the density of states): 58 s on 16 vCPUs (AMD EPYC)."]}}